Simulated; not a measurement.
{"material": "TiSi₂ on InAlAs₂(001)", "family": "semiconductors under one contact", "design": {"semiconductor": "InAlAs2", "face": "(001)", "contact": "TiSi2"}, "name": "TiSi₂ on InAlAs₂(001)", "semiconductor": "InAlAs2", "semiconductor_face": "(001)", "contact": "TiSi2", "contact_structure": "C54", "contact_space_group": "Fddd", "spin": "none, so any magnetic order is left out", "terminating_element": null, "segregated_element": null, "method": "Periodic cells of alternating semiconductor and contact, each with two interfaces and its own orientation of the contact, which takes the strain. The learned potential PET-MAD chose each cell's endings and arrangement. Our DFT code then relaxed all but the semiconductor's middle in r²SCAN (PAW, 480 eV). A barrier joins r²SCAN's Fermi level to the bulk's HSE06 band edges through the electrostatic potential in that middle, with spin–orbit coupling in the valence edge. It and the interface energy are means of the cell's two interfaces. The interface energy is against the bulk semiconductor and the strained contact, whose strain energy is the learned potential's, at the chemical potentials given, which are in the middle of any range that is left free, and against the pure element for any added atoms. That with no reservoir has each cell at the potentials that favour it least, of those that the two crystals allow with the difference between the two mixed elements held as given. A relaxation has settled once its forces are under 0.12 eV/Å and the next step promises under 0.03 eV, or once they are under 0.35 eV/Å and two steps have gained under 0.03 eV.", "check_against_measurements": {"summary": "The calculated electron barriers were compared with 84 published values, for cleanly laid metals and a few silicides on 16 semiconductors, and their difference between two semiconductors under one contact was 0.42 eV off (root mean square), or 0.38 eV without two partly finished cases. Diamond, SiC, GaN and ZnO were then set aside, as their barriers had been 0.6 to 1.2 eV off in separate checks of changing the contact, and on the other eleven it was 0.30 eV off, against 0.58 eV for predicting none, with barriers that were 0.16 eV too low on average, and nearly 0.4 eV on ZnS, ZnTe and CdTe. The difference between two contacts on one III–V crystal was worse than predicting none, and so was that between two nitrides or other such compounds on Si or Ge. On Ge, counting a later comparison, six of the seven contacts that were calculated under 0.35 eV measure 0.49 to 0.60. The ordered alloys, InAs, GaSb, AlSb, AlP, BP, BAs, BeTe, CdSe, the polar faces of CdS, compound contacts on any of these but Si and Ge, hole barriers, interface energies and the effect of changing the face are unchecked.", "properties": {"electron barrier": {"bar": "missed, with an error in a change of 0.42 eV, against a bar of 0.40 and 1.50 for predicting no change, once two partly finished cases are counted", "least_change_taken_as_resolved": "0.45 eV"}}, "failed": {"a barrier's change between two contacts on one III–V crystal": "an error in a change of 0.22 eV, against a bar of 0.40 and 0.17 for predicting no change", "a barrier's change between two nitrides or other such compounds on Si or Ge": "an error in a change of 0.36 eV, against a bar of 0.40 and 0.26 for predicting no change"}}, "notes": ["arsenic's chemical potential is against its layers as r²SCAN relaxed them, which lie much further apart than in grey arsenic", "every interface is clean and at 0 K; the search lets the outer 3 to 4 Å of each crystal mix, which for a reactive metal can take up most or all of the contact, as that may be only 11 Å thick", "the search is short and can miss the lowest arrangement, and the barriers have no image lowering or band bending", "the k-mesh is shifted to leave out the zone's centre, so states at a band's very edge aren't sampled; a negative barrier means that the Fermi level lies in the band, and its size is rough", "VASP supplied the band edges' small steps from the k-mesh to the true extrema, and the spin–orbit shift", "the two mixed elements' chemical potentials differ as the energies of formation of InAs and AlAs do, or as nearly as the contact allows", "InAlAs₂ is an ordered crystal, which stands for the alloy with equal parts"], "caution": "Some of these results are doubtful; see the notes after them.", "electron_barrier_eV": 0.54, "hole_barrier_eV": 0.82, "hse06_band_gap_eV": 1.36, "interface_energy_J_per_m2": 1.29, "interface_energy_with_no_reservoir_J_per_m2": 1.7, "values_are": "means over the cells", "cells_without_a_result": 0, "barrier_standard_error_eV": 0.08, "barrier_standard_error_is": "from the difference between a cell's two interfaces", "chemical_potentials_against_the_elements_eV": {"In": -0.37, "Al": -0.85, "As": -0.37, "Ti": -0.79, "Si": -0.4}, "cells": [{"contact_face": "(010)", "contact_strains_percent": [2.6, -0.9], "area_angstrom2": 103.6, "formula": "Al24As52In25Si60Ti36", "electron_barrier_eV": 0.7, "hole_barrier_eV": 0.66, "interface_energy_J_per_m2": 1.21, "rough_electron_barriers_at_the_semiconductors_upper_and_lower_faces_from_the_field_in_its_middle_eV": [0.8, 0.6], "k_mesh": [4, 2, 1], "largest_force_eV_per_angstrom": 0.118, "relaxation_settled": true, "thickest_mixed_layer_angstrom": 0.7, "contact_atoms": 96, "contact_atoms_over_3.6_angstrom_from_the_semiconductors": 55, "structure_from_the_learned_potential": {"lattice_angstrom": [[-8.311, 0.0, 0.0], [-4.156, -12.467, 0.0], [1.29, -0.245, 37.647]], "species": ["Si", "Si", "Si", "Si", "Si", "Ti", "Ti", "Ti", "Ti", "Ti", "Si", "Si", "Si", "Si", "Si", "Si", "Si", "Si", "Si", "Si", "Ti", "Ti", "Ti", "Ti", "Ti", "As", "As", "As", "As", "As", "Ti", "As", "In", "In", "In", "In", "In", "As", "As", "As", "As", "As", "As", "In", "Al", "Al", "Al", "Al", "Al", "Al", "As", "As", "As", "As", "As", "As", "In", "In", "In", "In", "In", "In", "As", "As", "As", "As", "As", "As", "Al", "Al", "Al", "Al", "Al", "Al", "As", "As", "As", "As", "As", "As", "In", "In", "In", "In", "In", "In", "As", "As", "As", "As", "As", "As", "Al", "Al", "Al", "Al", "Al", "Al", "As", "As", "As", "As", "As", "As", "In", "In", "In", "In", "In", "In", "As", "As", "As", "As", "As", "As", "Al", "Al", "Al", "Al", "Al", "Al", "In", "As", "As", "As", "As", "Ti", "Ti", "Ti", "Ti", "Ti", "Si", "Si", "Si", "Si", "Si", "Si", "Si", "Si", "Si", "Si", "Ti", "Ti", "Ti", "Ti", "Ti", "Si", "Si", "Si", "Si", "Si", "Si", "Si", "Si", "Si", "Si", "Ti", "Ti", "Ti", "Ti", "Ti", "Si", "Si", "Si", "Si", "Si", "Si", "Si", "Si", "Si", "Si", "Ti", "Ti", "Ti", "Ti", "Ti", "Si", "Si", "Si", "Si", "Si", "Si", "Si", "Si", "Si", "Si", "Ti", "Ti", "Ti", "Ti", "Ti", "Si", "Si", "Si", "Si", "Si"], "cartesian_positions_angstrom": [[-5.466, -6.424, -15.72], [-9.63, -3.939, -15.711], [-9.604, -8.917, -15.682], [-5.447, -11.432, -15.686], [-5.444, -1.422, -15.697], [-11.671, -10.185, -14.936], [-3.39, -5.174, -14.875], [-3.364, -0.197, -14.851], [-7.531, -7.688, -14.862], [-7.534, -2.695, -14.921], [-7.571, -5.192, -14.291], [-3.388, -7.65, -14.184], [-7.529, -10.178, -14.191], [-7.498, -0.226, -14.192], [-3.363, -2.683, -14.186], [-5.493, -8.883, -13.753], [-5.441, -3.853, -13.87], [-1.316, -1.499, -13.734], [-9.603, -6.446, -13.671], [-9.613, -11.37, -13.666], [-5.484, -6.306, -12.955], [-9.583, -3.962, -12.963], [-5.374, -11.466, -12.928], [-9.596, -8.845, -12.883], [-5.458, -1.397, -12.898], [-11.901, -9.772, -12.334], [-3.356, -5.127, -12.106], [-3.312, -0.201, -12.103], [-7.216, -8.035, -12.012], [-6.939, -3.94, -11.917], [-8.263, -1.741, -11.635], [-11.055, -12.181, -11.385], [-2.594, -2.571, -10.764], [-6.313, -10.329, -10.415], [-10.276, -6.925, -10.46], [-6.247, -6.113, -10.072], [-10.363, -9.954, -9.883], [-8.529, -2.016, -8.812], [-4.04, -6.317, -8.655], [-8.42, -6.204, -8.647], [-3.934, -2.171, -8.5], [-4.288, -10.299, -8.568], [-8.184, -10.372, -8.537], [-6.103, -2.032, -9.83], [-8.297, -8.258, -7.225], [-8.376, -4.087, -7.352], [-4.199, -8.284, -7.192], [-4.136, -4.284, -7.223], [-4.076, 0.008, -7.213], [0.009, 0.017, -7.348], [-10.393, -8.31, -5.901], [-2.067, -4.159, -5.892], [-6.256, -8.292, -5.86], [-6.275, -4.156, -5.961], [-10.376, -12.482, -5.956], [-6.163, -12.47, -5.892], [-10.389, -10.389, -4.298], [-2.078, -6.233, -4.298], [-6.233, -10.389, -4.298], [-6.233, -6.233, -4.298], [-6.233, -2.078, -4.298], [-2.078, -2.078, -4.298], [-8.311, -10.389, -2.695], [-8.311, -6.233, -2.695], [-4.156, -10.389, -2.695], [-4.156, -6.233, -2.695], [-4.156, -2.078, -2.695], [-8.311, -2.078, -2.695], [-8.311, -8.311, -1.348], [-8.311, -4.156, -1.348], [-4.156, -8.311, -1.348], [-4.156, -4.156, -1.348], [-4.156, 0.0, -1.348], [0.0, 0.0, -1.348], [-10.389, -8.311, 0.0], [-2.078, -4.156, 0.0], [-6.233, -8.311, 0.0], [-6.233, -4.156, 0.0], [-10.389, -12.467, 0.0], [-6.233, -12.467, 0.0], [-10.389, -10.389, 1.603], [-2.078, -6.233, 1.603], [-6.233, -10.389, 1.603], [-6.233, -6.233, 1.603], [-6.233, -2.078, 1.603], [-2.078, -2.078, 1.603], [-8.311, -10.389, 3.206], [-8.311, -6.233, 3.206], [-4.156, -10.389, 3.206], [-4.156, -6.233, 3.206], [-4.156, -2.078, 3.206], [-8.311, -2.078, 3.206], [-8.311, -8.311, 4.554], [-8.311, -4.156, 4.554], [-4.156, -8.311, 4.554], [-4.156, -4.156, 4.554], [-4.156, 0.0, 4.554], [0.0, 0.0, 4.554], [-10.391, -8.301, 5.938], [-2.083, -4.159, 5.883], [-6.23, -8.317, 5.902], [-6.23, -4.166, 5.883], [-10.389, -12.489, 5.936], [-6.238, -12.471, 5.902], [-2.114, -2.089, 7.487], [-6.207, -6.234, 7.491], [-6.238, -10.393, 7.509], [-6.243, -2.134, 7.534], [-2.078, -6.19, 7.536], [-10.394, -10.396, 7.544], [-8.365, -2.11, 9.103], [-8.267, -6.227, 9.107], [-4.147, -2.114, 9.163], [-4.171, -6.224, 9.167], [-8.286, -10.391, 9.184], [-4.188, -10.417, 9.186], [-8.323, -4.169, 10.515], [-4.276, -0.041, 10.57], [-4.041, -8.302, 10.577], [-8.498, -8.246, 10.582], [-8.143, -0.096, 10.583], [-4.16, -4.169, 10.6], [-10.391, -10.414, 11.497], [-6.264, -7.95, 11.696], [-2.06, -0.413, 11.698], [-6.312, -3.06, 11.75], [-2.012, -5.31, 11.758], [-6.238, -10.416, 12.497], [-2.096, -2.911, 12.529], [-6.227, -5.459, 12.531], [-6.226, -0.589, 12.548], [-10.406, -7.777, 12.551], [-4.122, -9.159, 13.281], [-8.355, -11.675, 13.282], [-8.324, -1.714, 13.299], [-8.312, -6.65, 13.304], [-4.162, -4.185, 13.328], [-4.103, -11.676, 13.695], [-8.374, -9.159, 13.699], [-4.153, -6.669, 13.765], [-4.169, -1.701, 13.766], [-8.318, -4.184, 13.798], [-6.244, -7.942, 14.47], [-2.08, -0.425, 14.471], [-6.24, -2.963, 14.523], [-2.086, -5.404, 14.53], [-10.396, -10.417, 14.563], [-6.242, -10.419, 15.224], [-2.094, -2.924, 15.247], [-6.236, -5.446, 15.246], [-6.236, -0.461, 15.265], [-10.403, -7.909, 15.269], [-4.175, -9.162, 15.861], [-8.314, -6.679, 15.874], [-4.166, -4.183, 15.888], [-8.326, -1.689, 15.868], [-8.31, -11.672, 15.863], [-4.161, -11.656, 16.523], [-8.32, -9.178, 16.524], [-4.167, -6.673, 16.544], [-8.321, -4.184, 16.554], [-4.16, -1.693, 16.545], [-10.396, -10.419, 17.316], [-6.246, -7.93, 17.294], [-2.085, -5.432, 17.314], [-6.245, -2.937, 17.305], [-2.081, -0.442, 17.298], [-10.395, -7.926, 17.874], [-6.244, -5.435, 17.86], [-2.086, -2.934, 17.872], [-6.238, -0.444, 17.868], [-6.241, -10.419, 17.863], [-8.321, -6.675, 18.649], [-4.166, -4.181, 18.626], [-8.32, -1.687, 18.635], [-8.318, -11.66, 18.644], [-4.164, -9.174, 18.633], [-8.32, -9.171, 19.313], [-4.165, -6.682, 19.307], [-8.333, -4.177, 19.312], [-4.166, -1.689, 19.316], [-4.167, -11.664, 19.308], [-10.398, -10.416, 19.955], [-6.242, -7.931, 19.968], [-2.091, -5.43, 19.974], [-6.251, -2.935, 19.955], [-2.083, -0.442, 19.971], [-6.239, -0.447, 20.638], [-6.241, -10.418, 20.648], [-10.403, -7.923, 20.652], [-6.26, -5.439, 20.607], [-2.095, -2.93, 20.652], [-8.318, -11.665, 21.417], [-4.165, -9.181, 21.389], [-8.326, -6.677, 21.426], [-4.187, -4.187, 21.315], [-8.318, -1.688, 21.402]]}, "structure_relaxed_in_r2scan": {"lattice_angstrom": [[-8.311, 0.0, 0.0], [-4.156, -12.467, 0.0], [1.289, -0.228, 37.7]], "species": ["Si", "Si", "Si", "Si", "Si", "Ti", "Ti", "Ti", "Ti", "Ti", "Si", "Si", "Si", "Si", "Si", "Si", "Si", "Si", "Si", "Si", "Ti", "Ti", "Ti", "Ti", "Ti", "As", "As", "As", "As", "As", "Ti", "As", "In", "In", "In", "In", "In", "As", "As", "As", "As", "As", "As", "In", "Al", "Al", "Al", "Al", "Al", "Al", "As", "As", "As", "As", "As", "As", "In", "In", "In", "In", "In", "In", "As", "As", "As", "As", "As", "As", "Al", "Al", "Al", "Al", "Al", "Al", "As", "As", "As", "As", "As", "As", "In", "In", "In", "In", "In", "In", "As", "As", "As", "As", "As", "As", "Al", "Al", "Al", "Al", "Al", "Al", "As", "As", "As", "As", "As", "As", "In", "In", "In", "In", "In", "In", "As", "As", "As", "As", "As", "As", "Al", "Al", "Al", "Al", "Al", "Al", "In", "As", "As", "As", "As", "Ti", "Ti", "Ti", "Ti", "Ti", "Si", "Si", "Si", "Si", "Si", "Si", "Si", "Si", "Si", "Si", "Ti", "Ti", "Ti", "Ti", "Ti", "Si", "Si", "Si", "Si", "Si", "Si", "Si", "Si", "Si", "Si", "Ti", "Ti", "Ti", "Ti", "Ti", "Si", "Si", "Si", "Si", "Si", "Si", "Si", "Si", "Si", "Si", "Ti", "Ti", "Ti", "Ti", "Ti", "Si", "Si", "Si", "Si", "Si", "Si", "Si", "Si", "Si", "Si", "Ti", "Ti", "Ti", "Ti", "Ti", "Si", "Si", "Si", "Si", "Si"], "cartesian_positions_angstrom": [[-5.457, -6.432, -15.749], [-9.626, -3.945, -15.709], [-9.6, -8.93, -15.675], [-5.449, -11.44, -15.704], [-5.442, -1.447, -15.708], [-11.661, -10.215, -14.924], [-3.378, -5.215, -14.857], [-3.367, -0.212, -14.854], [-7.521, -7.688, -14.874], [-7.528, -2.709, -14.892], [-7.539, -5.204, -14.298], [-3.357, -7.69, -14.207], [-7.533, -10.193, -14.228], [-7.48, -0.238, -14.235], [-3.369, -2.71, -14.203], [-5.511, -8.906, -13.754], [-5.439, -3.897, -13.79], [-1.32, -1.505, -13.749], [-9.571, -6.473, -13.666], [-9.611, -11.405, -13.631], [-5.463, -6.37, -12.976], [-9.57, -3.975, -12.96], [-5.34, -11.481, -12.922], [-9.584, -8.865, -12.869], [-5.464, -1.41, -12.892], [-11.979, -9.585, -12.312], [-3.395, -5.112, -12.101], [-3.274, -0.234, -12.099], [-7.261, -7.989, -11.993], [-6.997, -3.928, -11.882], [-8.318, -1.714, -11.634], [-11.04, -12.218, -11.302], [-2.58, -2.611, -10.775], [-6.282, -10.351, -10.45], [-10.255, -6.919, -10.512], [-6.252, -6.1, -10.065], [-10.383, -9.949, -9.894], [-8.561, -2.009, -8.746], [-4.021, -6.298, -8.664], [-8.435, -6.203, -8.645], [-3.934, -2.167, -8.537], [-4.294, -10.279, -8.548], [-8.181, -10.371, -8.574], [-6.157, -2.06, -9.779], [-8.297, -8.265, -7.24], [-8.376, -4.097, -7.336], [-4.199, -8.26, -7.192], [-4.149, -4.276, -7.23], [-4.085, 0.016, -7.234], [0.014, 0.038, -7.327], [-10.39, -8.309, -5.898], [-2.078, -4.158, -5.888], [-6.26, -8.291, -5.86], [-6.278, -4.156, -5.948], [-10.369, -12.475, -5.945], [-6.178, -12.466, -5.893], [-10.389, -10.389, -4.298], [-2.078, -6.233, -4.298], [-6.233, -10.389, -4.298], [-6.233, -6.233, -4.298], [-6.233, -2.078, -4.298], [-2.078, -2.078, -4.298], [-8.311, -10.389, -2.695], [-8.311, -6.233, -2.695], [-4.156, -10.389, -2.695], [-4.156, -6.233, -2.695], [-4.156, -2.078, -2.695], [-8.311, -2.078, -2.695], [-8.311, -8.311, -1.348], [-8.311, -4.156, -1.348], [-4.156, -8.311, -1.348], [-4.156, -4.156, -1.348], [-4.156, 0.0, -1.348], [0.0, 0.0, -1.348], [-10.389, -8.311, 0.0], [-2.078, -4.156, 0.0], [-6.233, -8.311, 0.0], [-6.233, -4.156, 0.0], [-10.389, -12.467, 0.0], [-6.233, -12.467, 0.0], [-10.389, -10.389, 1.603], [-2.078, -6.233, 1.603], [-6.233, -10.389, 1.603], [-6.233, -6.233, 1.603], [-6.233, -2.078, 1.603], [-2.078, -2.078, 1.603], [-8.311, -10.389, 3.206], [-8.311, -6.233, 3.206], [-4.156, -10.389, 3.206], [-4.156, -6.233, 3.206], [-4.156, -2.078, 3.206], [-8.311, -2.078, 3.206], [-8.311, -8.311, 4.554], [-8.311, -4.156, 4.554], [-4.156, -8.311, 4.554], [-4.156, -4.156, 4.554], [-4.156, 0.0, 4.554], [0.0, 0.0, 4.554], [-10.389, -8.312, 5.939], [-2.077, -4.156, 5.869], [-6.233, -8.335, 5.892], [-6.235, -4.166, 5.868], [-10.39, -12.473, 5.937], [-6.235, -12.451, 5.891], [-2.095, -2.077, 7.454], [-6.224, -6.244, 7.457], [-6.236, -10.394, 7.524], [-6.241, -2.136, 7.512], [-2.076, -6.186, 7.517], [-10.393, -10.395, 7.577], [-8.361, -2.108, 9.074], [-8.267, -6.22, 9.082], [-4.131, -2.121, 9.081], [-4.19, -6.212, 9.086], [-8.269, -10.388, 9.214], [-4.206, -10.411, 9.215], [-8.321, -4.161, 10.515], [-4.312, -0.098, 10.566], [-4.006, -8.237, 10.57], [-8.498, -8.208, 10.618], [-8.144, -0.13, 10.618], [-4.161, -4.166, 10.554], [-10.397, -10.412, 11.464], [-6.238, -7.926, 11.693], [-2.088, -0.437, 11.691], [-6.278, -3.026, 11.708], [-2.045, -5.335, 11.714], [-6.24, -10.415, 12.475], [-2.107, -2.932, 12.539], [-6.222, -5.435, 12.535], [-6.22, -0.579, 12.573], [-10.415, -7.782, 12.574], [-4.128, -9.155, 13.277], [-8.354, -11.675, 13.279], [-8.325, -1.713, 13.236], [-8.313, -6.652, 13.244], [-4.164, -4.184, 13.347], [-4.115, -11.681, 13.685], [-8.366, -9.153, 13.68], [-4.166, -6.672, 13.786], [-4.16, -1.696, 13.792], [-8.32, -4.183, 13.814], [-6.25, -7.941, 14.469], [-2.075, -0.424, 14.47], [-6.24, -2.964, 14.474], [-2.087, -5.402, 14.478], [-10.397, -10.416, 14.504], [-6.243, -10.415, 15.206], [-2.083, -2.919, 15.243], [-6.244, -5.444, 15.239], [-6.241, -0.46, 15.256], [-10.396, -7.908, 15.258], [-4.173, -9.17, 15.866], [-8.322, -6.672, 15.885], [-4.168, -4.184, 15.925], [-8.314, -1.692, 15.873], [-8.312, -11.664, 15.876], [-4.157, -11.664, 16.553], [-8.323, -9.171, 16.548], [-4.167, -6.676, 16.565], [-8.323, -4.181, 16.597], [-4.16, -1.692, 16.565], [-10.395, -10.416, 17.31], [-6.246, -7.929, 17.293], [-2.085, -5.434, 17.314], [-6.244, -2.933, 17.307], [-2.083, -0.437, 17.298], [-10.396, -7.922, 17.892], [-6.25, -5.426, 17.89], [-2.089, -2.944, 17.901], [-6.234, -0.444, 17.893], [-6.245, -10.421, 17.901], [-8.318, -6.679, 18.672], [-4.171, -4.184, 18.661], [-8.32, -1.688, 18.638], [-8.315, -11.666, 18.687], [-4.165, -9.172, 18.645], [-8.32, -9.17, 19.332], [-4.159, -6.68, 19.319], [-8.328, -4.176, 19.334], [-4.159, -1.696, 19.34], [-4.158, -11.662, 19.324], [-10.397, -10.415, 19.994], [-6.235, -7.932, 19.98], [-2.084, -5.432, 20.009], [-6.252, -2.933, 19.989], [-2.07, -0.448, 19.995], [-6.233, -0.441, 20.673], [-6.236, -10.415, 20.663], [-10.395, -7.925, 20.68], [-6.25, -5.431, 20.632], [-2.088, -2.935, 20.679], [-8.31, -11.665, 21.474], [-4.167, -9.172, 21.41], [-8.308, -6.679, 21.469], [-4.184, -4.192, 21.364], [-8.312, -1.682, 21.423]]}}, {"contact_face": "(010)", "contact_strains_percent": [4.3, -2.4], "area_angstrom2": 103.6, "formula": "Al24As55In25Si70Ti40", "electron_barrier_eV": 0.63, "hole_barrier_eV": 0.73, "interface_energy_J_per_m2": 1.18, "k_mesh": [4, 2, 1], "largest_force_eV_per_angstrom": 0.117, "relaxation_settled": true, "thickest_mixed_layer_angstrom": 0.8, "contact_atoms": 110, "contact_atoms_over_3.6_angstrom_from_the_semiconductors": 70, "structure_from_the_learned_potential": {"lattice_angstrom": [[-8.311, 0.0, 0.0], [-4.156, -12.467, 0.0], [3.129, 1.54, 40.275]], "species": ["Si", "Si", "Si", "Si", "Si", "Ti", "Ti", "Ti", "Ti", "Ti", "Si", "Si", "Si", "Si", "Si", "Si", "Si", "Si", "Si", "Ti", "Ti", "Ti", "Ti", "Ti", "As", "As", "As", "As", "As", "As", "In", "In", "In", "In", "In", "In", "In", "As", "As", "As", "As", "As", "As", "Al", "Al", "Al", "Al", "Al", "Al", "As", "As", "As", "As", "As", "As", "In", "In", "In", "In", "In", "In", "As", "As", "As", "As", "As", "As", "Al", "Al", "Al", "Al", "Al", "Al", "As", "As", "As", "As", "As", "As", "In", "In", "In", "In", "In", "In", "As", "As", "As", "As", "As", "As", "Al", "Al", "Al", "Al", "Al", "Al", "As", "As", "As", "As", "As", "As", "In", "In", "In", "In", "In", "In", "As", "As", "As", "As", "As", "As", "Al", "Al", "Al", "Al", "Al", "As", "As", "Al", "Si", "As", "As", "As", "As", "As", "Ti", "Ti", "Ti", "Ti", "Ti", "Si", "Si", "Si", "Si", "Si", "Si", "Si", "Si", "Si", "Si", "Ti", "Ti", "Ti", "Ti", "Ti", "Si", "Si", "Si", "Si", "Si", "Si", "Si", "Si", "Si", "Si", "Ti", "Ti", "Ti", "Ti", "Ti", "Si", "Si", "Si", "Si", "Si", "Si", "Si", "Si", "Si", "Si", "Ti", "Ti", "Ti", "Ti", "Ti", "Si", "Si", "Si", "Si", "Si", "Si", "Si", "Si", "Si", "Si", "Ti", "Ti", "Ti", "Ti", "Ti", "Si", "Si", "Si", "Si", "Si", "Si", "Si", "Si", "Si", "Si", "Ti", "Ti", "Ti", "Ti", "Ti", "Si", "Si", "Si", "Si", "Si"], "cartesian_positions_angstrom": [[-5.197, -5.558, -15.634], [-5.223, -10.571, -15.623], [-5.256, -0.523, -15.635], [-9.349, -8.128, -15.608], [-9.403, -3.12, -15.59], [-3.154, -1.763, -14.998], [-3.136, -6.898, -14.939], [-7.298, -4.334, -14.844], [-11.477, -11.788, -14.807], [-7.266, -9.334, -14.794], [-5.331, -2.939, -14.405], [-9.273, -5.717, -14.274], [-1.078, -0.636, -14.246], [-5.198, -8.033, -14.162], [-9.382, -10.543, -14.128], [-7.305, -11.848, -13.736], [-11.474, -9.281, -13.602], [-7.234, -6.801, -13.588], [-7.362, -1.895, -13.532], [-5.137, -5.318, -13.015], [-9.509, -3.337, -12.901], [-5.221, -0.577, -12.893], [-9.377, -8.09, -12.846], [-5.268, -10.594, -12.896], [-3.8, -2.856, -12.66], [-2.574, -5.78, -12.565], [-7.173, -8.956, -12.014], [-7.256, -4.212, -12.065], [-11.383, -11.71, -12.029], [-7.37, -12.18, -11.339], [-0.864, -0.985, -11.303], [-10.296, -9.78, -10.451], [-6.216, -6.461, -10.5], [-6.016, -2.064, -10.476], [-10.319, -6.831, -10.094], [-2.073, -3.299, -10.042], [-6.394, -10.287, -9.717], [-8.178, -1.981, -8.75], [-4.179, -6.28, -8.69], [-8.187, -6.244, -8.676], [-4.042, -10.307, -8.647], [-4.088, -2.192, -8.629], [-8.593, -10.346, -8.417], [-8.344, -8.24, -7.167], [-8.274, -4.1, -7.34], [-4.195, -8.277, -7.236], [-4.16, -4.206, -7.253], [-4.142, -0.082, -7.256], [0.051, 0.018, -7.3], [-10.439, -8.284, -5.878], [-2.041, -4.163, -5.947], [-6.25, -8.309, -5.882], [-6.239, -4.165, -5.919], [-10.372, -12.483, -5.906], [-6.195, -12.462, -5.941], [-10.389, -10.389, -4.298], [-2.078, -6.233, -4.298], [-6.233, -10.389, -4.298], [-6.233, -6.233, -4.298], [-6.233, -2.078, -4.298], [-2.078, -2.078, -4.298], [-8.311, -10.389, -2.695], [-8.311, -6.233, -2.695], [-4.156, -10.389, -2.695], [-4.156, -6.233, -2.695], [-4.156, -2.078, -2.695], [-8.311, -2.078, -2.695], [-8.311, -8.311, -1.348], [-8.311, -4.156, -1.348], [-4.156, -8.311, -1.348], [-4.156, -4.156, -1.348], [-4.156, 0.0, -1.348], [0.0, 0.0, -1.348], [-10.389, -8.311, 0.0], [-2.078, -4.156, 0.0], [-6.233, -8.311, 0.0], [-6.233, -4.156, 0.0], [-10.389, -12.467, 0.0], [-6.233, -12.467, 0.0], [-10.389, -10.389, 1.603], [-2.078, -6.233, 1.603], [-6.233, -10.389, 1.603], [-6.233, -6.233, 1.603], [-6.233, -2.078, 1.603], [-2.078, -2.078, 1.603], [-8.311, -10.389, 3.206], [-8.311, -6.233, 3.206], [-4.156, -10.389, 3.206], [-4.156, -6.233, 3.206], [-4.156, -2.078, 3.206], [-8.311, -2.078, 3.206], [-8.311, -8.311, 4.554], [-8.311, -4.156, 4.554], [-4.156, -8.311, 4.554], [-4.156, -4.156, 4.554], [-4.156, 0.0, 4.554], [0.0, 0.0, 4.554], [-10.398, -8.215, 5.878], [-2.085, -4.187, 5.983], [-6.225, -8.277, 5.878], [-6.226, -4.195, 5.95], [-10.391, -12.493, 5.877], [-6.233, -12.558, 5.888], [-10.436, -10.341, 7.341], [-6.198, -10.421, 7.344], [-6.236, -2.081, 7.511], [-6.088, -6.278, 7.596], [-2.073, -2.105, 7.607], [-2.194, -6.25, 7.662], [-8.315, -10.298, 8.852], [-4.16, -10.459, 8.95], [-8.261, -6.307, 9.131], [-4.21, -1.901, 9.186], [-8.255, -2.078, 9.224], [-4.18, -6.168, 9.397], [-4.111, -8.411, 10.33], [-8.418, -12.195, 10.334], [-8.278, -8.44, 10.373], [-8.211, -4.259, 10.44], [-4.118, -12.389, 10.497], [-6.248, -11.403, 11.556], [-2.113, -4.067, 11.592], [-4.377, -2.562, 11.578], [-10.379, -9.083, 11.639], [-10.446, -11.631, 11.992], [-6.158, -8.686, 12.021], [-6.324, -4.131, 12.15], [-1.984, -1.49, 12.341], [-10.456, -6.579, 12.395], [-4.146, -5.222, 13.052], [-4.186, -10.24, 13.096], [-4.104, -0.294, 13.121], [-8.39, -7.804, 13.123], [-8.361, -2.853, 13.17], [-6.237, -1.561, 13.712], [-6.252, -6.527, 13.778], [-10.434, -9.022, 14.009], [-6.216, -11.515, 14.019], [-2.083, -4.061, 14.076], [-8.331, -10.28, 14.337], [-4.178, -2.778, 14.348], [-8.303, -0.334, 14.351], [-8.332, -5.339, 14.366], [-4.185, -7.742, 14.37], [-6.244, -9.025, 14.984], [-10.406, -11.534, 14.982], [-6.265, -4.044, 15.0], [-2.081, -1.543, 15.074], [-10.416, -6.54, 15.119], [-4.173, -0.29, 15.82], [-4.187, -5.268, 15.819], [-8.325, -7.808, 15.831], [-4.166, -10.272, 15.821], [-8.324, -2.816, 15.855], [-6.245, -11.517, 16.544], [-6.247, -1.551, 16.406], [-2.099, -4.057, 16.578], [-6.252, -6.534, 16.408], [-10.411, -9.028, 16.547], [-8.32, -0.308, 17.122], [-4.178, -2.786, 17.135], [-8.325, -5.308, 17.147], [-4.182, -7.776, 17.142], [-8.33, -10.28, 17.134], [-2.092, -1.547, 17.852], [-6.251, -4.044, 17.824], [-10.41, -6.543, 17.873], [-6.252, -9.026, 17.833], [-10.405, -11.534, 17.827], [-4.172, -0.302, 18.502], [-8.327, -2.801, 18.506], [-4.174, -5.284, 18.512], [-8.33, -7.791, 18.507], [-4.171, -10.279, 18.493], [-6.247, -1.553, 19.198], [-2.094, -4.043, 19.236], [-6.249, -6.539, 19.198], [-10.408, -9.031, 19.234], [-6.252, -11.521, 19.221], [-4.177, -2.798, 19.911], [-8.322, -5.295, 19.912], [-4.176, -7.778, 19.915], [-8.329, -10.278, 19.912], [-8.325, -0.308, 19.89], [-2.098, -1.548, 20.542], [-6.249, -4.046, 20.558], [-10.405, -6.534, 20.566], [-6.253, -9.026, 20.554], [-10.404, -11.531, 20.549], [-8.328, -2.799, 21.259], [-4.172, -5.287, 21.28], [-8.328, -7.784, 21.275], [-4.173, -10.275, 21.244], [-4.179, -0.308, 21.278], [-2.088, -4.038, 21.99], [-6.248, -6.544, 21.973], [-10.409, -9.028, 21.979], [-6.254, -11.512, 21.966], [-6.254, -1.567, 21.982], [-4.176, -2.804, 22.629], [-8.326, -5.299, 22.608], [-4.168, -7.775, 22.642], [-8.334, -10.27, 22.645], [-8.324, -0.301, 22.572], [-6.261, -4.063, 23.329], [-10.401, -6.533, 23.331], [-6.252, -9.022, 23.324], [-10.406, -11.529, 23.311], [-2.083, -1.536, 23.28], [-4.164, -5.293, 24.064], [-8.331, -7.796, 24.077], [-4.172, -10.262, 23.953], [-4.179, -0.312, 24.057], [-8.328, -2.794, 24.044]]}, "structure_relaxed_in_r2scan": {"lattice_angstrom": [[-8.311, 0.0, 0.0], [-4.156, -12.467, 0.0], [3.141, 1.539, 40.315]], "species": ["Si", "Si", "Si", "Si", "Si", "Ti", "Ti", "Ti", "Ti", "Ti", "Si", "Si", "Si", "Si", "Si", "Si", "Si", "Si", "Si", "Ti", "Ti", "Ti", "Ti", "Ti", "As", "As", "As", "As", "As", "As", "In", "In", "In", "In", "In", "In", "In", "As", "As", "As", "As", "As", "As", "Al", "Al", "Al", "Al", "Al", "Al", "As", "As", "As", "As", "As", "As", "In", "In", "In", "In", "In", "In", "As", "As", "As", "As", "As", "As", "Al", "Al", "Al", "Al", "Al", "Al", "As", "As", "As", "As", "As", "As", "In", "In", "In", "In", "In", "In", "As", "As", "As", "As", "As", "As", "Al", "Al", "Al", "Al", "Al", "Al", "As", "As", "As", "As", "As", "As", "In", "In", "In", "In", "In", "In", "As", "As", "As", "As", "As", "As", "Al", "Al", "Al", "Al", "Al", "As", "As", "Al", "Si", "As", "As", "As", "As", "As", "Ti", "Ti", "Ti", "Ti", "Ti", "Si", "Si", "Si", "Si", "Si", "Si", "Si", "Si", "Si", "Si", "Ti", "Ti", "Ti", "Ti", "Ti", "Si", "Si", "Si", "Si", "Si", "Si", "Si", "Si", "Si", "Si", "Ti", "Ti", "Ti", "Ti", "Ti", "Si", "Si", "Si", "Si", "Si", "Si", "Si", "Si", "Si", "Si", "Ti", "Ti", "Ti", "Ti", "Ti", "Si", "Si", "Si", "Si", "Si", "Si", "Si", "Si", "Si", "Si", "Ti", "Ti", "Ti", "Ti", "Ti", "Si", "Si", "Si", "Si", "Si", "Si", "Si", "Si", "Si", "Si", "Ti", "Ti", "Ti", "Ti", "Ti", "Si", "Si", "Si", "Si", "Si"], "cartesian_positions_angstrom": [[-5.215, -5.563, -15.638], [-5.235, -10.576, -15.628], [-5.274, -0.546, -15.63], [-9.36, -8.122, -15.593], [-9.406, -3.107, -15.615], [-3.176, -1.782, -14.964], [-3.154, -6.895, -14.936], [-7.31, -4.339, -14.849], [-11.49, -11.793, -14.798], [-7.275, -9.327, -14.796], [-5.344, -2.948, -14.403], [-9.27, -5.756, -14.284], [-1.093, -0.646, -14.22], [-5.216, -8.017, -14.187], [-9.389, -10.548, -14.154], [-7.316, -11.866, -13.728], [-11.487, -9.273, -13.556], [-7.232, -6.806, -13.47], [-7.376, -1.932, -13.552], [-5.154, -5.331, -13.011], [-9.56, -3.321, -12.939], [-5.253, -0.563, -12.914], [-9.382, -8.067, -12.841], [-5.29, -10.602, -12.92], [-3.829, -2.858, -12.618], [-2.614, -5.764, -12.581], [-7.258, -9.08, -12.051], [-7.295, -4.117, -12.064], [-11.44, -11.773, -12.012], [-7.456, -12.141, -11.321], [-0.961, -0.986, -11.252], [-10.288, -9.757, -10.542], [-6.124, -6.382, -10.522], [-6.023, -2.006, -10.495], [-10.296, -6.763, -10.106], [-2.08, -3.359, -10.017], [-6.343, -10.259, -9.714], [-8.177, -1.99, -8.733], [-4.146, -6.282, -8.637], [-8.13, -6.251, -8.698], [-3.983, -10.314, -8.641], [-4.092, -2.185, -8.63], [-8.589, -10.344, -8.458], [-8.324, -8.253, -7.191], [-8.251, -4.113, -7.351], [-4.161, -8.296, -7.219], [-4.149, -4.191, -7.24], [-4.142, -0.075, -7.272], [0.049, 0.017, -7.296], [-10.406, -8.287, -5.866], [-2.024, -4.163, -5.939], [-6.236, -8.311, -5.881], [-6.231, -4.167, -5.903], [-10.369, -12.477, -5.898], [-6.202, -12.461, -5.936], [-10.389, -10.389, -4.298], [-2.078, -6.233, -4.298], [-6.233, -10.389, -4.298], [-6.233, -6.233, -4.298], [-6.233, -2.078, -4.298], [-2.078, -2.078, -4.298], [-8.311, -10.389, -2.695], [-8.311, -6.233, -2.695], [-4.156, -10.389, -2.695], [-4.156, -6.233, -2.695], [-4.156, -2.078, -2.695], [-8.311, -2.078, -2.695], [-8.311, -8.311, -1.348], [-8.311, -4.156, -1.348], [-4.156, -8.311, -1.348], [-4.156, -4.156, -1.348], [-4.156, 0.0, -1.348], [0.0, 0.0, -1.348], [-10.389, -8.311, 0.0], [-2.078, -4.156, 0.0], [-6.233, -8.311, 0.0], [-6.233, -4.156, 0.0], [-10.389, -12.467, 0.0], [-6.233, -12.467, 0.0], [-10.389, -10.389, 1.603], [-2.078, -6.233, 1.603], [-6.233, -10.389, 1.603], [-6.233, -6.233, 1.603], [-6.233, -2.078, 1.603], [-2.078, -2.078, 1.603], [-8.311, -10.389, 3.206], [-8.311, -6.233, 3.206], [-4.156, -10.389, 3.206], [-4.156, -6.233, 3.206], [-4.156, -2.078, 3.206], [-8.311, -2.078, 3.206], [-8.311, -8.311, 4.554], [-8.311, -4.156, 4.554], [-4.156, -8.311, 4.554], [-4.156, -4.156, 4.554], [-4.156, 0.0, 4.554], [0.0, 0.0, 4.554], [-10.396, -8.222, 5.882], [-2.08, -4.192, 5.963], [-6.228, -8.288, 5.88], [-6.229, -4.196, 5.932], [-10.394, -12.486, 5.87], [-6.232, -12.557, 5.882], [-10.448, -10.347, 7.357], [-6.207, -10.432, 7.36], [-6.244, -2.081, 7.486], [-6.089, -6.28, 7.581], [-2.048, -2.115, 7.584], [-2.202, -6.249, 7.653], [-8.331, -10.353, 8.875], [-4.171, -10.475, 8.975], [-8.267, -6.292, 9.094], [-4.196, -1.943, 9.111], [-8.245, -2.069, 9.204], [-4.187, -6.152, 9.37], [-4.132, -8.395, 10.322], [-8.43, -12.288, 10.348], [-8.299, -8.432, 10.328], [-8.202, -4.247, 10.439], [-4.141, -12.413, 10.553], [-6.265, -11.34, 11.541], [-2.137, -4.038, 11.53], [-4.387, -2.5, 11.521], [-10.398, -9.075, 11.624], [-10.456, -11.622, 12.008], [-6.214, -8.635, 11.973], [-6.3, -4.096, 12.101], [-1.931, -1.484, 12.343], [-10.448, -6.573, 12.384], [-4.157, -5.214, 13.062], [-4.191, -10.218, 13.078], [-4.094, -0.262, 13.089], [-8.405, -7.819, 13.125], [-8.341, -2.864, 13.167], [-6.234, -1.54, 13.717], [-6.247, -6.545, 13.748], [-10.456, -9.007, 13.997], [-6.206, -11.496, 13.996], [-2.076, -4.065, 14.032], [-8.337, -10.254, 14.371], [-4.173, -2.774, 14.337], [-8.293, -0.33, 14.409], [-8.315, -5.348, 14.381], [-4.197, -7.73, 14.422], [-6.24, -9.026, 15.003], [-10.41, -11.522, 14.97], [-6.251, -4.034, 14.979], [-2.076, -1.548, 15.034], [-10.412, -6.536, 15.094], [-4.174, -0.288, 15.802], [-4.19, -5.263, 15.823], [-8.323, -7.802, 15.837], [-4.16, -10.262, 15.828], [-8.319, -2.812, 15.846], [-6.24, -11.515, 16.543], [-6.244, -1.548, 16.408], [-2.097, -4.056, 16.57], [-6.249, -6.531, 16.428], [-10.403, -9.019, 16.56], [-8.319, -0.309, 17.173], [-4.177, -2.78, 17.173], [-8.319, -5.304, 17.168], [-4.183, -7.772, 17.178], [-8.323, -10.276, 17.157], [-2.087, -1.554, 17.853], [-6.252, -4.035, 17.841], [-10.406, -6.534, 17.885], [-6.251, -9.022, 17.861], [-10.398, -11.53, 17.852], [-4.165, -0.302, 18.527], [-8.327, -2.803, 18.527], [-4.173, -5.286, 18.53], [-8.332, -7.786, 18.534], [-4.17, -10.274, 18.513], [-6.244, -1.555, 19.195], [-2.094, -4.042, 19.235], [-6.252, -6.535, 19.216], [-10.408, -9.027, 19.245], [-6.245, -11.52, 19.221], [-4.175, -2.798, 19.946], [-8.328, -5.293, 19.934], [-4.176, -7.777, 19.941], [-8.327, -10.278, 19.929], [-8.322, -0.309, 19.92], [-2.092, -1.553, 20.562], [-6.252, -4.043, 20.566], [-10.406, -6.534, 20.582], [-6.251, -9.025, 20.58], [-10.401, -11.526, 20.57], [-8.33, -2.797, 21.289], [-4.173, -5.289, 21.301], [-8.331, -7.78, 21.292], [-4.173, -10.283, 21.272], [-4.168, -0.304, 21.282], [-2.093, -4.04, 21.992], [-6.252, -6.542, 21.981], [-10.41, -9.026, 21.983], [-6.253, -11.511, 21.974], [-6.247, -1.559, 21.981], [-4.174, -2.797, 22.653], [-8.333, -5.298, 22.622], [-4.168, -7.771, 22.666], [-8.334, -10.274, 22.66], [-8.322, -0.295, 22.596], [-6.264, -4.056, 23.358], [-10.399, -6.539, 23.356], [-6.254, -9.025, 23.351], [-10.408, -11.527, 23.35], [-2.079, -1.541, 23.311], [-4.165, -5.286, 24.08], [-8.331, -7.786, 24.103], [-4.17, -10.271, 23.969], [-4.172, -0.305, 24.038], [-8.329, -2.792, 24.065]]}}, {"contact_face": "(113)", "contact_strains_percent": [-0.3, -3.2], "area_angstrom2": 69.1, "formula": "Al16As37In16Si42Ti25", "electron_barrier_eV": 0.37, "hole_barrier_eV": 0.99, "interface_energy_J_per_m2": 1.41, "rough_electron_barriers_at_the_semiconductors_upper_and_lower_faces_from_the_field_in_its_middle_eV": [0.46, 0.29], "k_mesh": [4, 4, 1], "largest_force_eV_per_angstrom": 0.037, "relaxation_settled": true, "thickest_mixed_layer_angstrom": 1.5, "contact_atoms": 67, "contact_atoms_over_3.6_angstrom_from_the_semiconductors": 41, "structure_from_the_learned_potential": {"lattice_angstrom": [[-8.311, 0.0, 0.0], [-4.156, -8.311, 0.0], [-1.477, 3.013, 38.663]], "species": ["Ti", "Ti", "Ti", "Ti", "Si", "Si", "Si", "Si", "Si", "Si", "Si", "Si", "Ti", "Ti", "Ti", "Ti", "Si", "As", "As", "As", "As", "Ti", "In", "In", "In", "In", "As", "As", "As", "As", "Al", "Al", "Al", "Al", "As", "As", "As", "As", "In", "In", "In", "In", "As", "As", "As", "As", "Al", "Al", "Al", "Al", "As", "As", "As", "As", "In", "In", "In", "In", "As", "As", "As", "As", "Al", "Al", "Al", "Al", "As", "As", "As", "As", "In", "In", "In", "In", "As", "As", "As", "As", "Al", "Al", "Al", "Al", "As", "As", "As", "As", "Si", "As", "Ti", "Ti", "Ti", "Ti", "Si", "Si", "Si", "Si", "Si", "Si", "Si", "Si", "Ti", "Ti", "Ti", "Ti", "Si", "Si", "Si", "Si", "Si", "Si", "Si", "Si", "Ti", "Ti", "Ti", "Ti", "Si", "Si", "Si", "Si", "Si", "Si", "Si", "Si", "Ti", "Ti", "Ti", "Ti", "Si", "Si", "Si", "Si", "Si", "Si", "Si", "Si"], "cartesian_positions_angstrom": [[-8.328, -7.973, -15.764], [-2.106, -3.821, -15.737], [-6.241, -1.889, -15.143], [-4.182, -6.078, -15.12], [-2.101, -1.209, -15.031], [-8.367, -5.391, -14.944], [-10.444, -7.622, -14.417], [-4.288, -3.441, -14.354], [-8.336, -2.903, -14.227], [-6.326, -7.02, -14.183], [-4.138, -1.067, -13.696], [-10.488, -5.18, -13.588], [-8.438, -0.359, -13.452], [-6.4, -4.524, -13.201], [-2.132, -2.545, -12.893], [-8.452, -6.818, -12.816], [-4.3, -6.215, -12.513], [-6.183, -0.311, -12.014], [-8.834, -4.349, -11.941], [-4.038, -3.892, -11.938], [-2.246, -0.095, -11.889], [-4.17, -8.08, -10.614], [-6.194, -2.626, -10.483], [-6.382, -5.826, -10.441], [-10.16, -6.271, -10.283], [-2.202, -2.257, -10.059], [-8.236, -1.974, -8.726], [-4.159, -6.277, -8.73], [-4.313, -2.084, -8.58], [-8.212, -6.222, -8.535], [-8.305, -4.103, -7.277], [-4.17, -4.149, -7.274], [-8.302, -8.32, -7.23], [0.022, 0.011, -7.234], [-10.393, -4.153, -5.944], [-6.236, -4.161, -5.921], [-10.38, -8.298, -5.902], [-6.215, -8.323, -5.912], [-10.389, -6.233, -4.298], [-6.233, -6.233, -4.298], [-6.233, -2.078, -4.298], [-2.078, -2.078, -4.298], [-8.311, -6.233, -2.695], [-4.156, -6.233, -2.695], [-4.156, -2.078, -2.695], [-8.311, -2.078, -2.695], [-8.311, -4.156, -1.348], [-4.156, -4.156, -1.348], [-8.311, -8.311, -1.348], [0.0, 0.0, -1.348], [-10.389, -4.156, 0.0], [-6.233, -4.156, 0.0], [-10.389, -8.311, 0.0], [-6.233, -8.311, 0.0], [-10.389, -6.233, 1.603], [-6.233, -6.233, 1.603], [-6.233, -2.078, 1.603], [-2.078, -2.078, 1.603], [-8.311, -6.233, 3.206], [-4.156, -6.233, 3.206], [-4.156, -2.078, 3.206], [-8.311, -2.078, 3.206], [-8.311, -4.156, 4.554], [-4.156, -4.156, 4.554], [-8.311, -8.311, 4.554], [0.0, 0.0, 4.554], [-10.388, -4.165, 5.926], [-6.236, -4.126, 5.91], [-10.385, -8.323, 5.898], [-6.238, -8.344, 5.902], [-6.234, -6.237, 7.442], [-10.342, -6.264, 7.506], [-6.255, -2.052, 7.536], [-2.096, -2.092, 7.54], [-4.161, -6.279, 9.042], [-8.25, -6.264, 9.112], [-8.328, -2.057, 9.156], [-4.177, -2.072, 9.168], [-4.241, -4.232, 10.383], [-8.288, -4.182, 10.455], [-4.268, -8.265, 10.487], [-4.183, 0.006, 10.548], [-2.147, -4.004, 11.729], [-10.475, -8.15, 11.776], [-6.26, -4.489, 11.842], [-2.051, -0.136, 12.074], [-9.642, -6.085, 12.55], [-5.038, -2.818, 13.27], [-7.274, -6.32, 13.457], [-1.32, -2.25, 13.572], [-5.375, -0.421, 14.104], [-3.265, -4.497, 14.112], [-7.662, -3.802, 14.278], [-5.419, -7.945, 14.388], [-9.522, -6.112, 14.927], [-3.34, -1.954, 15.043], [-7.546, -1.4, 15.032], [-5.36, -5.584, 15.099], [-7.526, -7.775, 15.588], [-9.628, -3.646, 15.687], [-5.491, -3.01, 15.857], [-11.653, -7.153, 15.854], [-7.517, -5.199, 16.427], [-1.312, -1.062, 16.485], [-5.478, -0.399, 16.656], [-3.397, -4.551, 16.652], [-7.565, -2.618, 17.239], [-5.453, -6.797, 17.237], [-9.647, -6.232, 17.435], [-3.43, -2.072, 17.458], [-7.579, -0.16, 18.017], [-5.501, -4.318, 18.016], [-9.678, -3.634, 18.225], [-7.591, -7.787, 18.193], [-5.525, -1.73, 18.824], [-3.441, -5.882, 18.817], [-7.619, -5.194, 18.987], [-1.389, -1.045, 19.018], [-9.698, -7.454, 19.597], [-3.465, -3.297, 19.62], [-7.646, -2.734, 19.774], [-5.554, -6.89, 19.769], [-9.718, -4.983, 20.362], [-3.496, -0.82, 20.37], [-7.66, -0.156, 20.573], [-5.586, -4.298, 20.555], [-7.657, -6.538, 21.128], [-1.426, -2.388, 21.167], [-5.616, -1.714, 21.38], [-3.52, -5.871, 21.357], [-7.679, -3.944, 21.953], [-5.605, -8.118, 21.949], [-9.787, -7.538, 22.086], [-3.56, -3.374, 22.11], [-7.725, -1.498, 22.79], [-5.621, -5.638, 22.698]]}, "structure_relaxed_in_r2scan": {"lattice_angstrom": [[-8.311, 0.0, 0.0], [-4.156, -8.311, 0.0], [-1.513, 2.992, 38.69]], "species": ["Ti", "Ti", "Ti", "Ti", "Si", "Si", "Si", "Si", "Si", "Si", "Si", "Si", "Ti", "Ti", "Ti", "Ti", "Si", "As", "As", "As", "As", "Ti", "In", "In", "In", "In", "As", "As", "As", "As", "Al", "Al", "Al", "Al", "As", "As", "As", "As", "In", "In", "In", "In", "As", "As", "As", "As", "Al", "Al", "Al", "Al", "As", "As", "As", "As", "In", "In", "In", "In", "As", "As", "As", "As", "Al", "Al", "Al", "Al", "As", "As", "As", "As", "In", "In", "In", "In", "As", "As", "As", "As", "Al", "Al", "Al", "Al", "As", "As", "As", "As", "Si", "As", "Ti", "Ti", "Ti", "Ti", "Si", "Si", "Si", "Si", "Si", "Si", "Si", "Si", "Ti", "Ti", "Ti", "Ti", "Si", "Si", "Si", "Si", "Si", "Si", "Si", "Si", "Ti", "Ti", "Ti", "Ti", "Si", "Si", "Si", "Si", "Si", "Si", "Si", "Si", "Ti", "Ti", "Ti", "Ti", "Si", "Si", "Si", "Si", "Si", "Si", "Si", "Si"], "cartesian_positions_angstrom": [[-8.282, -7.904, -15.755], [-2.061, -3.756, -15.724], [-6.202, -1.824, -15.123], [-4.146, -6.023, -15.108], [-2.08, -1.141, -15.045], [-8.33, -5.338, -14.968], [-10.41, -7.552, -14.442], [-4.253, -3.408, -14.353], [-8.275, -2.854, -14.203], [-6.268, -6.984, -14.181], [-4.129, -1.042, -13.71], [-10.436, -5.133, -13.6], [-8.416, -0.303, -13.475], [-6.364, -4.513, -13.172], [-2.099, -2.507, -12.918], [-8.413, -6.771, -12.866], [-4.216, -6.137, -12.498], [-6.15, -0.363, -12.12], [-8.828, -4.342, -11.903], [-4.038, -3.767, -11.913], [-2.214, -0.07, -11.911], [-4.14, -8.024, -10.662], [-6.281, -2.657, -10.496], [-6.385, -5.869, -10.447], [-10.2, -6.269, -10.328], [-2.249, -2.184, -10.06], [-8.279, -2.013, -8.693], [-4.189, -6.31, -8.685], [-4.381, -2.098, -8.575], [-8.251, -6.249, -8.553], [-8.323, -4.138, -7.276], [-4.178, -4.169, -7.28], [-8.33, -8.334, -7.235], [-0.004, -0.004, -7.224], [-10.404, -4.157, -5.927], [-6.248, -4.168, -5.911], [-10.399, -8.302, -5.882], [-6.243, -8.329, -5.897], [-10.389, -6.233, -4.298], [-6.233, -6.233, -4.298], [-6.233, -2.078, -4.298], [-2.078, -2.078, -4.298], [-8.311, -6.233, -2.695], [-4.156, -6.233, -2.695], [-4.156, -2.078, -2.695], [-8.311, -2.078, -2.695], [-8.311, -4.156, -1.348], [-4.156, -4.156, -1.348], [-8.311, -8.311, -1.348], [0.0, 0.0, -1.348], [-10.389, -4.156, 0.0], [-6.233, -4.156, 0.0], [-10.389, -8.311, 0.0], [-6.233, -8.311, 0.0], [-10.389, -6.233, 1.603], [-6.233, -6.233, 1.603], [-6.233, -2.078, 1.603], [-2.078, -2.078, 1.603], [-8.311, -6.233, 3.206], [-4.156, -6.233, 3.206], [-4.156, -2.078, 3.206], [-8.311, -2.078, 3.206], [-8.311, -4.156, 4.554], [-4.156, -4.156, 4.554], [-8.311, -8.311, 4.554], [0.0, 0.0, 4.554], [-10.391, -4.16, 5.921], [-6.235, -4.129, 5.903], [-10.39, -8.327, 5.888], [-6.239, -8.349, 5.898], [-6.243, -6.243, 7.441], [-10.375, -6.269, 7.495], [-6.253, -2.056, 7.533], [-2.107, -2.092, 7.551], [-4.18, -6.27, 9.047], [-8.281, -6.279, 9.07], [-8.329, -2.045, 9.147], [-4.192, -2.078, 9.174], [-4.278, -4.232, 10.416], [-8.314, -4.191, 10.401], [-4.256, -8.257, 10.507], [-4.18, 0.013, 10.544], [-2.134, -4.019, 11.679], [-10.454, -8.163, 11.784], [-6.343, -4.571, 11.789], [-2.061, -0.165, 12.058], [-9.636, -6.101, 12.582], [-4.979, -2.845, 13.298], [-7.242, -6.354, 13.479], [-1.344, -2.297, 13.552], [-5.395, -0.464, 14.129], [-3.188, -4.488, 14.077], [-7.546, -3.688, 14.183], [-5.411, -8.014, 14.393], [-9.502, -6.155, 14.94], [-3.31, -1.956, 15.029], [-7.572, -1.315, 15.078], [-5.268, -5.621, 15.105], [-7.514, -7.801, 15.6], [-9.577, -3.654, 15.678], [-5.481, -3.0, 15.842], [-11.638, -7.152, 15.884], [-7.492, -5.18, 16.351], [-1.314, -1.086, 16.512], [-5.477, -0.421, 16.68], [-3.355, -4.554, 16.639], [-7.546, -2.629, 17.256], [-5.446, -6.808, 17.247], [-9.611, -6.216, 17.448], [-3.436, -2.071, 17.469], [-7.558, -0.143, 18.055], [-5.471, -4.299, 18.016], [-9.671, -3.618, 18.227], [-7.578, -7.793, 18.198], [-5.522, -1.728, 18.854], [-3.424, -5.874, 18.818], [-7.604, -5.181, 18.966], [-1.38, -1.044, 19.039], [-9.674, -7.442, 19.62], [-3.446, -3.298, 19.629], [-7.646, -2.715, 19.787], [-5.548, -6.859, 19.78], [-9.69, -4.951, 20.379], [-3.482, -0.795, 20.398], [-7.651, -0.123, 20.599], [-5.572, -4.27, 20.559], [-7.646, -6.513, 21.139], [-1.411, -2.368, 21.192], [-5.616, -1.705, 21.399], [-3.512, -5.841, 21.37], [-7.668, -3.926, 21.962], [-5.59, -8.095, 21.984], [-9.778, -7.491, 22.125], [-3.566, -3.324, 22.114], [-7.73, -1.464, 22.817], [-5.628, -5.602, 22.705]]}}, {"contact_face": "(001)", "contact_strains_percent": [4.8, 0.5], "area_angstrom2": 103.6, "formula": "Al24As56In30Si80Ti41", "electron_barrier_eV": 0.47, "hole_barrier_eV": 0.89, "interface_energy_J_per_m2": 1.36, "rough_electron_barriers_at_the_semiconductors_upper_and_lower_faces_from_the_field_in_its_middle_eV": [0.78, 0.17], "k_mesh": [4, 2, 1], "largest_force_eV_per_angstrom": 0.08, "relaxation_settled": true, "thickest_mixed_layer_angstrom": 0.2, "contact_atoms": 121, "contact_atoms_over_3.6_angstrom_from_the_semiconductors": 91, "structure_from_the_learned_potential": {"lattice_angstrom": [[-8.311, 0.0, 0.0], [-4.156, -12.467, 0.0], [-4.164, -1.851, 44.585]], "species": ["Si", "Si", "Si", "Si", "Si", "Si", "Si", "Si", "Si", "Ti", "Si", "Ti", "Ti", "Ti", "Ti", "Si", "Si", "Ti", "Si", "Si", "Si", "Si", "Ti", "Ti", "Si", "Si", "Ti", "Ti", "Si", "Si", "As", "As", "Ti", "As", "As", "As", "As", "In", "In", "In", "In", "In", "In", "As", "As", "As", "As", "As", "As", "Al", "Al", "Al", "Al", "Al", "Al", "As", "As", "As", "As", "As", "As", "In", "In", "In", "In", "In", "In", "As", "As", "As", "As", "As", "As", "Al", "Al", "Al", "Al", "Al", "Al", "As", "As", "As", "As", "As", "As", "In", "In", "In", "In", "In", "In", "As", "As", "As", "As", "As", "As", "Al", "Al", "Al", "Al", "Al", "Al", "As", "As", "As", "As", "As", "As", "In", "In", "In", "In", "In", "In", "As", "As", "As", "As", "As", "As", "Al", "Al", "Al", "Al", "Al", "Al", "As", "As", "As", "As", "As", "As", "In", "In", "In", "In", "In", "In", "As", "As", "Ti", "Si", "Si", "Ti", "Ti", "Ti", "Ti", "Si", "Si", "Si", "Si", "Si", "Si", "Si", "Si", "Ti", "Si", "Ti", "Si", "Ti", "Ti", "Si", "Si", "Ti", "Si", "Si", "Si", "Si", "Si", "Si", "Si", "Si", "Si", "Si", "Si", "Si", "Si", "Si", "Si", "Si", "Ti", "Ti", "Ti", "Ti", "Ti", "Ti", "Ti", "Ti", "Ti", "Ti", "Si", "Si", "Si", "Si", "Si", "Si", "Si", "Si", "Si", "Si", "Si", "Si", "Si", "Si", "Si", "Si", "Si", "Si", "Si", "Si", "Ti", "Ti", "Ti", "Ti", "Ti", "Ti", "Ti", "Ti", "Ti", "Ti", "Si", "Si", "Si", "Si", "Si", "Si", "Si", "Si", "Si", "Si"], "cartesian_positions_angstrom": [[-7.663, -9.936, -16.057], [-8.959, -2.522, -16.055], [-3.483, -7.518, -16.057], [-4.809, -9.978, -16.048], [-3.501, -2.481, -16.049], [-4.832, -4.942, -16.057], [-7.631, -4.982, -16.021], [-8.994, -7.473, -16.02], [-7.618, -0.006, -16.011], [-6.233, -12.463, -16.013], [-9.007, -12.453, -16.007], [-2.11, -4.94, -16.011], [-6.201, -7.517, -16.01], [-6.214, -2.489, -15.96], [-10.408, -9.971, -15.957], [-6.909, -6.194, -14.034], [-9.724, -6.266, -14.032], [-4.158, -6.23, -13.996], [-7.32, -1.369, -13.98], [-9.311, -11.087, -13.972], [-6.886, -11.022, -13.962], [-1.435, -1.436, -13.958], [-4.244, -11.314, -13.884], [-4.07, -1.146, -13.886], [-5.265, -3.734, -13.872], [-3.043, -8.718, -13.874], [-8.245, -8.631, -13.858], [-8.379, -3.83, -13.854], [-2.85, -3.62, -13.844], [-5.464, -8.842, -13.844], [-10.397, -12.455, -12.253], [-6.225, -12.458, -11.995], [-8.313, -6.232, -12.0], [-6.548, -3.974, -11.88], [-10.069, -8.478, -11.877], [-6.494, -8.28, -11.77], [-1.809, -4.174, -11.768], [-2.21, -6.349, -10.205], [-6.254, -1.931, -10.239], [-10.354, -10.518, -10.232], [-6.095, -6.102, -10.207], [-6.31, -10.428, -10.218], [-1.982, -2.021, -10.22], [-8.308, -6.229, -8.699], [-4.167, -10.422, -8.675], [-4.129, -2.034, -8.681], [-8.274, -2.01, -8.568], [-8.331, -10.447, -8.567], [-4.153, -6.226, -8.537], [-8.314, -8.318, -7.294], [-8.3, -4.138, -7.295], [-4.163, -8.383, -7.247], [-4.142, -4.069, -7.248], [-4.15, -0.028, -7.218], [0.003, 0.038, -7.216], [-10.385, -8.305, -5.931], [-2.058, -4.151, -5.929], [-6.246, -8.314, -5.928], [-6.23, -4.161, -5.931], [-10.384, -12.467, -5.894], [-6.229, -12.467, -5.893], [-10.389, -10.389, -4.298], [-2.078, -6.233, -4.298], [-6.233, -10.389, -4.298], [-6.233, -6.233, -4.298], [-6.233, -2.078, -4.298], [-2.078, -2.078, -4.298], [-8.311, -10.389, -2.695], [-8.311, -6.233, -2.695], [-4.156, -10.389, -2.695], [-4.156, -6.233, -2.695], [-4.156, -2.078, -2.695], [-8.311, -2.078, -2.695], [-8.311, -8.311, -1.348], [-8.311, -4.156, -1.348], [-4.156, -8.311, -1.348], [-4.156, -4.156, -1.348], [-4.156, 0.0, -1.348], [0.0, 0.0, -1.348], [-10.389, -8.311, 0.0], [-2.078, -4.156, 0.0], [-6.233, -8.311, 0.0], [-6.233, -4.156, 0.0], [-10.389, -12.467, 0.0], [-6.233, -12.467, 0.0], [-10.389, -10.389, 1.603], [-2.078, -6.233, 1.603], [-6.233, -10.389, 1.603], [-6.233, -6.233, 1.603], [-6.233, -2.078, 1.603], [-2.078, -2.078, 1.603], [-8.311, -10.389, 3.206], [-8.311, -6.233, 3.206], [-4.156, -10.389, 3.206], [-4.156, -6.233, 3.206], [-4.156, -2.078, 3.206], [-8.311, -2.078, 3.206], [-8.311, -8.311, 4.554], [-8.311, -4.156, 4.554], [-4.156, -8.311, 4.554], [-4.156, -4.156, 4.554], [-4.156, 0.0, 4.554], [0.0, 0.0, 4.554], [-10.393, -8.337, 5.908], [-2.079, -4.168, 5.893], [-6.23, -8.331, 5.909], [-6.233, -4.163, 5.901], [-10.39, -12.454, 5.906], [-6.233, -12.446, 5.896], [-2.092, -2.069, 7.464], [-2.083, -6.251, 7.491], [-6.228, -2.073, 7.491], [-6.237, -6.248, 7.5], [-6.22, -10.395, 7.547], [-10.408, -10.398, 7.552], [-8.329, -1.99, 9.06], [-8.32, -6.206, 9.088], [-4.144, -2.138, 9.081], [-4.153, -6.304, 9.112], [-8.309, -10.416, 9.137], [-4.161, -10.398, 9.22], [-8.334, -4.059, 10.356], [-8.313, -8.291, 10.426], [-4.147, -0.08, 10.44], [-4.14, -4.23, 10.427], [-4.155, -8.308, 10.565], [-0.022, -0.025, 10.567], [-6.27, -4.086, 11.681], [-2.046, -4.177, 11.753], [-6.186, -0.125, 11.852], [-6.29, -8.217, 11.865], [-10.333, -8.354, 11.869], [-2.139, -0.038, 11.9], [-6.878, -6.043, 13.303], [-9.743, -10.504, 13.323], [-6.79, -10.31, 13.362], [-9.851, -6.246, 13.379], [-2.57, -2.188, 13.433], [-5.701, -2.202, 13.479], [-4.166, -5.563, 14.365], [-4.137, -10.758, 14.376], [-4.131, -3.048, 15.835], [-1.327, -3.077, 15.842], [-7.074, -3.061, 15.86], [-8.324, -5.632, 15.887], [-8.35, -0.616, 15.898], [-4.18, -8.092, 15.907], [-8.312, -10.562, 15.916], [-9.614, -8.043, 15.935], [-7.013, -8.13, 15.953], [-2.843, -0.556, 15.957], [-5.407, -0.568, 15.954], [-10.824, -10.195, 15.999], [-5.806, -5.942, 15.997], [-2.521, -5.257, 16.023], [-5.789, -10.856, 16.038], [-6.248, -4.34, 17.971], [-4.85, -1.827, 17.991], [-10.406, -11.799, 18.007], [-7.632, -1.876, 17.994], [-2.073, -1.856, 18.024], [-10.404, -6.809, 18.028], [-8.966, -4.28, 18.012], [-7.657, -6.892, 18.026], [-6.235, -9.349, 18.048], [-3.55, -4.332, 18.023], [-8.987, -9.266, 18.035], [-4.795, -6.817, 18.048], [-7.667, -11.86, 18.044], [-4.792, -11.822, 18.053], [-3.54, -9.325, 18.056], [-7.651, -9.382, 20.149], [-3.474, -6.876, 20.159], [-7.641, -4.398, 20.119], [-3.494, -1.891, 20.129], [-11.778, -11.873, 20.154], [-9.003, -11.77, 20.135], [-4.856, -9.28, 20.171], [-8.993, -6.772, 20.139], [-4.869, -4.288, 20.135], [-0.673, -1.798, 20.138], [-6.238, -6.833, 20.156], [-2.092, -4.332, 20.139], [-6.24, -1.848, 20.145], [-6.236, -11.821, 20.161], [-10.404, -9.326, 20.162], [-4.163, -0.601, 22.221], [-4.163, -10.578, 22.23], [-8.322, -8.077, 22.225], [-4.167, -5.579, 22.222], [-8.318, -3.097, 22.219], [-6.918, -10.53, 22.248], [-2.76, -8.035, 22.252], [-6.916, -5.536, 22.241], [-2.762, -3.045, 22.238], [-6.912, -0.565, 22.249], [-5.573, -8.116, 22.254], [-9.727, -5.623, 22.238], [-5.573, -3.134, 22.245], [-1.412, -0.653, 22.245], [-9.727, -10.62, 22.25], [-5.572, -10.621, 24.347], [-9.722, -8.124, 24.348], [-5.567, -5.632, 24.345], [-1.416, -3.136, 24.346], [-5.563, -0.652, 24.35], [-2.758, -0.56, 24.348], [-11.074, -10.528, 24.35], [-6.92, -8.034, 24.349], [-2.758, -5.538, 24.341], [-6.921, -3.042, 24.349], [-4.165, -8.079, 24.371], [-8.322, -5.576, 24.364], [-4.162, -3.097, 24.368], [-8.322, -0.595, 24.372], [-8.319, -10.582, 24.368], [-2.085, -1.847, 26.442], [-10.4, -11.823, 26.427], [-6.236, -9.328, 26.431], [-10.405, -6.83, 26.43], [-6.238, -4.337, 26.426], [-4.866, -11.771, 26.466], [-8.993, -9.283, 26.442], [-4.846, -6.795, 26.458], [-9.007, -4.28, 26.462], [-4.842, -1.817, 26.456], [-3.486, -9.361, 26.461], [-7.652, -6.873, 26.443], [-3.466, -4.388, 26.465], [-7.645, -1.877, 26.459], [-7.634, -11.879, 26.465]]}, "structure_relaxed_in_r2scan": {"lattice_angstrom": [[-8.311, 0.0, 0.0], [-4.156, -12.467, 0.0], [-4.163, -1.851, 44.666]], "species": ["Si", "Si", "Si", "Si", "Si", "Si", "Si", "Si", "Si", "Ti", "Si", "Ti", "Ti", "Ti", "Ti", "Si", "Si", "Ti", "Si", "Si", "Si", "Si", "Ti", "Ti", "Si", "Si", "Ti", "Ti", "Si", "Si", "As", "As", "Ti", "As", "As", "As", "As", "In", "In", "In", "In", "In", "In", "As", "As", "As", "As", "As", "As", "Al", "Al", "Al", "Al", "Al", "Al", "As", "As", "As", "As", "As", "As", "In", "In", "In", "In", "In", "In", "As", "As", "As", "As", "As", "As", "Al", "Al", "Al", "Al", "Al", "Al", "As", "As", "As", "As", "As", "As", "In", "In", "In", "In", "In", "In", "As", "As", "As", "As", "As", "As", "Al", "Al", "Al", "Al", "Al", "Al", "As", "As", "As", "As", "As", "As", "In", "In", "In", "In", "In", "In", "As", "As", "As", "As", "As", "As", "Al", "Al", "Al", "Al", "Al", "Al", "As", "As", "As", "As", "As", "As", "In", "In", "In", "In", "In", "In", "As", "As", "Ti", "Si", "Si", "Ti", "Ti", "Ti", "Ti", "Si", "Si", "Si", "Si", "Si", "Si", "Si", "Si", "Ti", "Si", "Ti", "Si", "Ti", "Ti", "Si", "Si", "Ti", "Si", "Si", "Si", "Si", "Si", "Si", "Si", "Si", "Si", "Si", "Si", "Si", "Si", "Si", "Si", "Si", "Ti", "Ti", "Ti", "Ti", "Ti", "Ti", "Ti", "Ti", "Ti", "Ti", "Si", "Si", "Si", "Si", "Si", "Si", "Si", "Si", "Si", "Si", "Si", "Si", "Si", "Si", "Si", "Si", "Si", "Si", "Si", "Si", "Ti", "Ti", "Ti", "Ti", "Ti", "Ti", "Ti", "Ti", "Ti", "Ti", "Si", "Si", "Si", "Si", "Si", "Si", "Si", "Si", "Si", "Si"], "cartesian_positions_angstrom": [[-7.66, -9.953, -16.063], [-8.963, -2.504, -16.065], [-3.471, -7.502, -16.102], [-4.817, -9.991, -16.062], [-3.495, -2.466, -16.066], [-4.84, -4.954, -16.104], [-7.642, -4.986, -16.048], [-8.982, -7.471, -16.046], [-7.601, -0.01, -16.003], [-6.235, -12.464, -16.01], [-9.022, -12.448, -16.004], [-2.11, -4.94, -16.018], [-6.202, -7.52, -16.016], [-6.216, -2.485, -15.964], [-10.406, -9.974, -15.961], [-6.912, -6.155, -14.039], [-9.716, -6.303, -14.036], [-4.157, -6.228, -14.086], [-7.31, -1.366, -13.968], [-9.31, -11.094, -13.967], [-6.887, -11.027, -13.972], [-1.422, -1.432, -13.974], [-4.282, -11.326, -13.878], [-4.022, -1.128, -13.881], [-5.316, -3.8, -13.85], [-2.993, -8.654, -13.847], [-8.229, -8.616, -13.87], [-8.394, -3.842, -13.871], [-2.871, -3.599, -13.866], [-5.44, -8.86, -13.866], [-10.392, -12.46, -12.226], [-6.228, -12.458, -11.96], [-8.311, -6.228, -11.99], [-6.594, -3.971, -11.832], [-10.024, -8.491, -11.832], [-6.45, -8.222, -11.77], [-1.858, -4.23, -11.771], [-2.238, -6.381, -10.199], [-6.245, -1.951, -10.213], [-10.37, -10.506, -10.208], [-6.07, -6.077, -10.195], [-6.336, -10.399, -10.26], [-1.966, -2.053, -10.262], [-8.31, -6.229, -8.702], [-4.201, -10.424, -8.67], [-4.104, -2.035, -8.674], [-8.287, -2.018, -8.557], [-8.327, -10.442, -8.554], [-4.153, -6.23, -8.504], [-8.318, -8.311, -7.299], [-8.3, -4.148, -7.3], [-4.168, -8.394, -7.246], [-4.138, -4.065, -7.247], [-4.143, -0.025, -7.222], [-0.007, 0.031, -7.222], [-10.388, -8.306, -5.92], [-2.055, -4.148, -5.918], [-6.252, -8.317, -5.918], [-6.23, -4.16, -5.921], [-10.386, -12.466, -5.893], [-6.231, -12.467, -5.88], [-10.389, -10.389, -4.298], [-2.078, -6.233, -4.298], [-6.233, -10.389, -4.298], [-6.233, -6.233, -4.298], [-6.233, -2.078, -4.298], [-2.078, -2.078, -4.298], [-8.311, -10.389, -2.695], [-8.311, -6.233, -2.695], [-4.156, -10.389, -2.695], [-4.156, -6.233, -2.695], [-4.156, -2.078, -2.695], [-8.311, -2.078, -2.695], [-8.311, -8.311, -1.348], [-8.311, -4.156, -1.348], [-4.156, -8.311, -1.348], [-4.156, -4.156, -1.348], [-4.156, 0.0, -1.348], [0.0, 0.0, -1.348], [-10.389, -8.311, 0.0], [-2.078, -4.156, 0.0], [-6.233, -8.311, 0.0], [-6.233, -4.156, 0.0], [-10.389, -12.467, 0.0], [-6.233, -12.467, 0.0], [-10.389, -10.389, 1.603], [-2.078, -6.233, 1.603], [-6.233, -10.389, 1.603], [-6.233, -6.233, 1.603], [-6.233, -2.078, 1.603], [-2.078, -2.078, 1.603], [-8.311, -10.389, 3.206], [-8.311, -6.233, 3.206], [-4.156, -10.389, 3.206], [-4.156, -6.233, 3.206], [-4.156, -2.078, 3.206], [-8.311, -2.078, 3.206], [-8.311, -8.311, 4.554], [-8.311, -4.156, 4.554], [-4.156, -8.311, 4.554], [-4.156, -4.156, 4.554], [-4.156, 0.0, 4.554], [0.0, 0.0, 4.554], [-10.393, -8.333, 5.901], [-2.079, -4.166, 5.886], [-6.231, -8.329, 5.904], [-6.233, -4.162, 5.898], [-10.39, -12.455, 5.9], [-6.233, -12.445, 5.888], [-2.091, -2.068, 7.459], [-2.081, -6.248, 7.489], [-6.227, -2.073, 7.493], [-6.234, -6.247, 7.502], [-6.221, -10.395, 7.541], [-10.41, -10.395, 7.544], [-8.333, -1.996, 9.041], [-8.32, -6.2, 9.073], [-4.14, -2.138, 9.063], [-4.15, -6.298, 9.094], [-8.314, -10.413, 9.111], [-4.163, -10.398, 9.191], [-8.337, -4.056, 10.356], [-8.316, -8.289, 10.408], [-4.152, -0.077, 10.419], [-4.13, -4.229, 10.422], [-4.155, -8.311, 10.546], [-0.027, -0.022, 10.543], [-6.262, -4.071, 11.657], [-2.041, -4.17, 11.752], [-6.195, -0.137, 11.817], [-6.293, -8.206, 11.833], [-10.333, -8.358, 11.842], [-2.144, -0.02, 11.863], [-6.88, -6.028, 13.291], [-9.762, -10.521, 13.315], [-6.791, -10.292, 13.363], [-9.859, -6.255, 13.385], [-2.591, -2.154, 13.416], [-5.683, -2.195, 13.462], [-4.176, -5.587, 14.344], [-4.14, -10.698, 14.355], [-4.119, -3.046, 15.826], [-1.333, -3.101, 15.827], [-7.096, -3.01, 15.828], [-8.327, -5.648, 15.876], [-8.375, -0.598, 15.884], [-4.164, -8.071, 15.891], [-8.323, -10.564, 15.892], [-9.644, -8.057, 15.906], [-6.982, -8.117, 15.925], [-2.776, -0.579, 15.908], [-5.349, -0.588, 15.958], [-10.824, -10.201, 15.976], [-5.81, -5.929, 15.983], [-2.514, -5.3, 15.981], [-5.814, -10.851, 16.0], [-6.247, -4.331, 17.935], [-4.846, -1.824, 18.002], [-10.395, -11.793, 17.981], [-7.633, -1.884, 17.992], [-2.078, -1.863, 18.01], [-10.383, -6.79, 18.012], [-8.964, -4.263, 18.004], [-7.644, -6.922, 18.024], [-6.25, -9.365, 18.026], [-3.547, -4.362, 18.003], [-8.994, -9.253, 18.034], [-4.786, -6.787, 18.038], [-7.655, -11.904, 18.029], [-4.793, -11.797, 18.038], [-3.541, -9.349, 18.042], [-7.642, -9.386, 20.16], [-3.47, -6.879, 20.155], [-7.622, -4.392, 20.124], [-3.486, -1.887, 20.145], [-11.773, -11.871, 20.15], [-9.009, -11.777, 20.142], [-4.852, -9.274, 20.165], [-8.992, -6.778, 20.151], [-4.866, -4.287, 20.132], [-0.678, -1.806, 20.143], [-6.232, -6.836, 20.163], [-2.09, -4.338, 20.139], [-6.243, -1.849, 20.154], [-6.232, -11.814, 20.165], [-10.409, -9.33, 20.17], [-4.162, -0.6, 22.241], [-4.159, -10.577, 22.243], [-8.32, -8.079, 22.244], [-4.168, -5.578, 22.234], [-8.316, -3.098, 22.238], [-6.919, -10.544, 22.27], [-2.762, -8.036, 22.27], [-6.916, -5.551, 22.261], [-2.764, -3.051, 22.259], [-6.914, -0.567, 22.265], [-5.566, -8.116, 22.272], [-9.721, -5.616, 22.256], [-5.567, -3.13, 22.261], [-1.403, -0.645, 22.264], [-9.718, -10.607, 22.269], [-5.565, -10.619, 24.374], [-9.715, -8.114, 24.374], [-5.564, -5.627, 24.37], [-1.414, -3.124, 24.378], [-5.558, -0.652, 24.381], [-2.757, -0.569, 24.382], [-11.072, -10.53, 24.374], [-6.924, -8.046, 24.374], [-2.76, -5.539, 24.368], [-6.923, -3.038, 24.38], [-4.164, -8.079, 24.405], [-8.322, -5.57, 24.389], [-4.166, -3.104, 24.401], [-8.315, -0.59, 24.402], [-8.317, -10.586, 24.398], [-2.086, -1.847, 26.5], [-10.396, -11.817, 26.472], [-6.229, -9.339, 26.47], [-10.41, -6.818, 26.468], [-6.24, -4.341, 26.47], [-4.87, -11.776, 26.515], [-8.998, -9.294, 26.488], [-4.855, -6.802, 26.502], [-9.013, -4.286, 26.51], [-4.836, -1.817, 26.516], [-3.473, -9.356, 26.504], [-7.642, -6.86, 26.485], [-3.457, -4.386, 26.513], [-7.646, -1.874, 26.515], [-7.624, -11.873, 26.513]]}}], "notes_on_the_results": {"notes": ["in cells 2 and 3 the two interfaces together are rich in the semiconductor's anions, as the search could choose among a face's endings and add atoms; a real contact with fewer to draw on could have another barrier", "the search could add or remove atoms at the chemical potentials given, as if from a reservoir, and the interface energy includes what that gained; had the two crystals been their only source, with pure elements left over or the alloy's proportions shifted, the same cells would give 1.70 J/m², or less if those elements reacted in turn", "along (001) this ordered alloy is a stack of pure planes, and the search tried only three of each face's four endings, so which parent compound's layer meets the contact, and a surplus of up to a plane, may come from that limit or from only a slight preference"]}, "run_times": ["structure search with the learned potential PET-MAD, 7 runs (127 to 231 atoms): 556 to 1,501 s each on 16 vCPUs (AMD EPYC, Intel Xeon).", "r²SCAN relaxation in our DFT code, 3 runs (136 to 214 atoms): 220 to 365 s each on 16 vCPUs (AMD EPYC).", "r²SCAN single point in our DFT code (197 atoms): 255 s on 60 vCPUs (AMD EPYC).", "r²SCAN single point in our DFT code, 2 runs (214 to 231 atoms): 148 to 169 s each on 60 vCPUs (AMD EPYC).", "r²SCAN single point in our DFT code (136 atoms): 196 s on 16 vCPUs (AMD EPYC).", "r²SCAN relaxation in our DFT code (231 atoms): 184 s on 60 vCPUs (Intel Xeon)."]}